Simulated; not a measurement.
{"formula": "Zr2Pd2InSb", "space_group": "I-42d", "property": "relaxed structure and formation energy", "method": {"name": "r²SCAN", "program": "dft", "known_error": "On alloys and other crystals with few anions or none in our tests, it missed measured formation enthalpies by 0.05 eV per atom and volumes by 1.5% on average. Its competing phases and elements may have used one too. Put on one zero, their energies agreed within 0.13 meV per atom in nine of ten, but about one magnetic run in fifty ended in another state."}, "notes": ["A learned potential took the relaxation's first steps, and DFT finished it. No distortion of lower symmetry was looked for, except any that an order of spins or orbitals brings, so the crystal may be unstable against one.", "The values with spin–orbit coupling rest on a further run, with no atom moved. All the others leave it out.", "The hull is built from a list of measured and predicted phases of these elements, in the same method. Most of those were relaxed by a learned potential and then loosely by DFT, which in a few left the potential's cell as it was.", "In our tests the cohesive energies of 22 transition metals missed by 0.4 eV per atom on average, and a compound carries its elements' errors in proportion.", "In an intermetallic compound, boride, carbide or silicide of a transition metal, the gap in r²SCAN can be too wide as well as too narrow."], "caution": "Some of these results are doubtful; see the notes after them.", "structure": {"cell": {"a": 6.351, "c": 12.755}, "sites": [["Zr", "8c", 0, 0, 0.2455], ["Pd", "8d", 0.2559, 0.25, 0.125], ["In", "4a", 0, 0, 0], ["Sb", "4b", 0, 0, 0.5]], "relaxed_in": "r²SCAN", "before_relaxation": {"source": "a calculated one from the Open Quantum Materials Database", "space_group": "I-42d", "cell": {"a": 6.444, "c": 13.14}, "sites": [["Zr", "8c", 0, 0, 0.2472], ["Pd", "8d", 0.2555, 0.25, 0.125], ["In", "4a", 0, 0, 0], ["Sb", "4b", 0, 0, 0.5]]}}, "values": {"formation_energy_eV_per_atom": -0.829, "energy_above_hull_meV_per_atom": 0, "cohesive_energy_eV_per_atom": 4.92, "band_gap_eV": 0.56, "gap_is_direct": true, "least_direct_gap_eV": 0.56, "density_g_per_cm3": 8.16, "volume_Å3_per_atom": 21.44, "magnetic_order": "none", "formation_energy_with_spin_orbit_eV_per_atom": -0.829, "band_gap_with_spin_orbit_eV": 0.53, "least_direct_gap_with_spin_orbit_eV": 0.53, "dimensions_of_bonding": 3, "is_polar": false, "nearest_neighbours_Å": {"Pd–Sb": 2.73, "Zr–Pd": 2.74, "Pd–In": 2.78}, "neighbours": {"Zr": "4 Pd (2 at 2.74 and 2 at 2.77 Å), 3 In (1 at 3.13 and 2 at 3.18 Å) and 3 Sb (2 at 3.18 and 1 at 3.25 Å)", "Pd": "2 Sb at 2.73 Å, 4 Zr (2 at 2.74 and 2 at 2.77 Å) and 2 In at 2.78 Å", "In": "4 Pd at 2.78 Å and 6 Zr (2 at 3.13 and 4 at 3.18 Å)", "Sb": "4 Pd at 2.73 Å and 6 Zr (4 at 3.18 and 2 at 3.25 Å)"}, "lowest_mixture_of_other_formulas": [{"formula": "Pd2ZrIn", "space_group": "Fm-3m", "share_of_atoms": 0.517, "formation_energy_eV_per_atom": -0.752, "structure_is_from": "the Materials Project"}, {"formula": "Zr10Sb7", "space_group": "P-31m", "share_of_atoms": 0.283, "formation_energy_eV_per_atom": -0.831, "structure_is_from": "our own calculations"}, {"formula": "Zr3Pd4Sb4", "space_group": "I-42m", "share_of_atoms": 0.138, "formation_energy_eV_per_atom": -0.832, "structure_is_from": "OQMD"}, {"formula": "Pd2In3", "space_group": "P-3m1", "share_of_atoms": 0.062, "formation_energy_eV_per_atom": -0.556, "structure_is_from": "the Materials Project"}], "energy_above_that_mixture_meV_per_atom": -56}, "notes_on_the_results": {"notes": ["With a gap as narrow as this crystal's, r²SCAN can put the wrong valley lowest, as it does in Ge.", "The formation energy is relative to ω-Zr (lower in r²SCAN than its usual form), fcc Pd (ferromagnetic in r²SCAN, unlike the real metal; the moments lower it by about 10 meV per atom), tetragonal In and rhombohedral Sb.", "Another structure of this formula, one from our own calculations in space group R3m, lies 13 meV per atom above the crystal.", "No moments survive from a start with parallel spins.", "The band gap is direct, at Γ."]}, "run_times": {"relaxation_and_ground_state": ["The learned potential PET-MAD, first guess at the structure, which DFT may not use (12 atoms): 16 s on 4 vCPUs (AMD EPYC).", "r²SCAN single point, 4 runs (12 atoms): from 16 s (75 k-points) to 26 s (6×6×6 k-mesh) on 4 vCPUs (AMD EPYC), summing to 76 s.", "r²SCAN relaxation (12 atoms, 75 k-points, 5 steps): 30 s on 4 vCPUs (AMD EPYC).", "r²SCAN single point with band energies (12 atoms, 5×5×5 k-mesh, bands at 61 k-points): 13 s on 16 vCPUs (AMD EPYC).", "r²SCAN single point with band energies (12 atoms, 5×5×5 k-mesh, bands at 13 k-points): 32 s on 4 vCPUs (AMD EPYC).", "r²SCAN+SOC single point with band energies (12 atoms, 75 k-points, bands at 9 k-points): 22 s on 16 vCPUs (AMD EPYC).", "Together these used 20 vCPU-minutes."]}}